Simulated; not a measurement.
{"formula": "RuZn2Si", "space_group": "P6_3/mmc", "property": "electric field gradients and quadrupole couplings", "method": {"name": "r²SCAN", "program": "dft", "known_error": "In our tests on 74 crystals, 83 quadrupole couplings of various elements lay typically 10% from the measured ones, and within 25% four times in five, though small ones can be far off."}, "notes": ["The gradients are for atoms at rest. Vzz is the tensor's principal value of largest size. A coupling is the size of eQVzz/h, for the isotope's tabulated quadrupole moment Q (Stone, IAEA, INDC(NDS)-0833, 2021)."], "caution": "Some of these results are doubtful; see the notes after them.", "values": {"sites": {"Ru": {"Vzz_1e21_V_per_m2": -13.5, "asymmetry": 0.0, "isotope": "101Ru", "quadrupole_coupling_size_MHz": 151, "highest_NQR_line_MHz": 45.2}, "Zn": {"Vzz_1e21_V_per_m2": -3.05, "asymmetry": 0.0, "Vzz_axis": "along c (towards a neighbouring Ru)", "isotope": "67Zn", "quadrupole_coupling_size_MHz": 8.99, "highest_NQR_line_MHz": 2.7}, "Si": {"Vzz_1e21_V_per_m2": 7.42, "asymmetry": 0.0}}}, "structure": {"cell": {"a": 3.98, "c": 8.512}, "sites": [["Ru", "2c", "1/3", "2/3", 0.25], ["Zn", "4f", "1/3", "2/3", 0.5656], ["Si", "2b", 0, 0, 0.25]], "relaxed_in": "r²SCAN", "starting_structure": "a calculated one from the Alexandria database"}, "ground_state": {"method": "r²SCAN", "program": "dft", "energy_above_hull_meV_per_atom": 89, "magnetic_order": "none"}, "notes_on_the_results": {"notes": ["At Ru and Si, a coarser mesh of k-points may change the gradient by up to a quarter, or by 0.04 × 10²¹ V/m² where it is small."]}, "run_times": {"this_property": ["r²SCAN single point with electric field gradients (8 atoms, 4,410 k-points): 9 s on 16 vCPUs (AMD EPYC).", "r²SCAN single point with electric field gradients (8 atoms, 2,048 k-points): 35 s on 4 vCPUs (Intel Xeon).", "Together these used 4.7 vCPU-minutes."]}}